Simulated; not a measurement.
{"formula": "BaZnP2O7", "space_group": "P-1", "property": "relaxed structure and ground state", "method": {"name": "r²SCAN+D4", "program": "dft", "in_general": "The crystal is relaxed with density functional theory in a plane-wave PAW code, using r²SCAN+D4, with spin. That is r²SCAN, a meta-GGA functional, with the D4 correction for dispersion forces. DFT starts from a learned potential's guess (PET-MAD or PET-OMat) where that lies near the starting structure, and from the starting structure too where the guess goes far. A few collinear magnetic orders are tried wherever a moment survives, and the relaxation keeps the starting symmetry unless such an order lowers it. All this is at 0 K, for perfectly ordered crystals, without zero-point energy, spin–orbit coupling or a Hubbard U. D4 adds an attraction between pairs of atoms, whose strength goes by their elements, their numbers of neighbours and their estimated charges, and a term for triples. For many elements the pairs' strength can change abruptly with the number of neighbours, which put steps of up to 40 meV per atom in the energies of their measured crystals as we scaled the cells. Such steps turned up with Be, Na, Mg, K, Ca, Cr, Mn, Fe, Co, Ni, Rb, Sr, Tc, Ru, Pd, In, Sn, Cs, Ba, Eu, Re, Os, Tl and Pb, though seldom with some of them. Smaller ones, of up to about 7 meV per atom, also turned up with some of the other elements, most often Mo and W."}, "notes": ["The dispersion term of r²SCAN+D4 can change abruptly with an atom's number of neighbours. As we scaled measured crystals' cells, this put steps of up to 10 meV per atom in the energies of some with Ba. We didn't check this crystal or its elements' references for such a step. One could make its cell and energy wrong."], "structure": {"cell": {"a": 5.298, "b": 7.281, "c": 7.568, "alpha": 102.51, "beta": 92.29, "gamma": 94.13}, "sites": [["Ba", "2i", 0.2035, 0.2752, 0.4306], ["Zn", "2i", 0.2015, 0.1127, 0.8946], ["P", "2i", 0.2959, 0.7692, 0.2872], ["P", "2i", 0.2942, 0.686, 0.9008], ["O", "2i", 0.0649, 0.886, 0.2986], ["O", "2i", 0.1091, 0.8427, 0.9064], ["O", "2i", 0.2164, 0.5162, 0.7554], ["O", "2i", 0.2702, 0.6252, 0.0922], ["O", "2i", 0.2943, 0.6525, 0.4293], ["O", "2i", 0.4325, 0.2317, 0.1028], ["O", "2i", 0.4583, 0.1057, 0.7025]], "relaxed_in": "r²SCAN+D4", "starting_structure": "a measured one from the Crystallography Open Database", "before_relaxation": {"space_group": "P-1", "cell": {"a": 5.316, "b": 7.309, "c": 7.579, "alpha": 102.68, "beta": 92.13, "gamma": 94.08}, "sites": [["Ba", "2i", 0.2067, 0.2754, 0.4304], ["Zn", "2i", 0.204, 0.1113, 0.8931], ["P", "2i", 0.2926, 0.7691, 0.2865], ["P", "2i", 0.2939, 0.6866, 0.9006], ["O", "2i", 0.0631, 0.8865, 0.2984], ["O", "2i", 0.1105, 0.8422, 0.9039], ["O", "2i", 0.219, 0.516, 0.7547], ["O", "2i", 0.2679, 0.6269, 0.0913], ["O", "2i", 0.2895, 0.652, 0.4279], ["O", "2i", 0.4336, 0.2314, 0.1021], ["O", "2i", 0.4628, 0.107, 0.7022]]}}, "values": {"volume_Å3_per_atom": 12.9, "density_g_per_cm3": 4.41, "formation_energy_eV_per_atom": -2.664, "band_gap_eV": 5.32, "least_direct_gap_eV": 5.32, "magnetic_order": "none"}, "measured": ["Measured at an unlisted temperature: a = 5.316 Å, b = 7.309 Å, c = 7.579 Å, α = 102.68°, β = 92.13° and γ = 94.08° (Zhurnal Neorganicheskoi Khimii 36, 847, 1991; COD 1535769). The relaxed volume is 0.8% smaller. In the measured cell, the relaxed fractional coordinates put every atom within 0.03 Å of its measured place."], "notes_on_the_results": {"notes": ["Relaxed BaZnP₂O₇: space group P-1, 22 atoms in the primitive cell, 12.90 Å³ per atom, 4.41 g/cm³", "Neighbours: Ba has 10 O at 2.69 to 3.22 Å [1 more O at 3.40 Å]. Zn has 5 O at 1.96 to 2.27 Å [distorted ZnO₅ square pyramid]. P1 and P2 have 4 O at 1.49 to 1.61 Å. O1 has 1 P at 1.53 Å, 1 Zn at 1.99 Å (P–O–Zn 128°) and 2 Ba at 2.83 and 2.94 Å. O2 has 1 P at 1.55 Å, 2 Zn at 2.01 and 2.27 Å and 1 Ba at 2.91 Å. O3 has 1 P at 1.49 Å and 2 Ba at 2.69 and 3.22 Å. O4 has 2 P at 1.61 Å (125° apart). O5 has 1 P at 1.51 Å and 3 Ba (1 at 2.76, 1 at 2.79 and 1 at 2.92 Å). O6 and O7 have 1 P at 1.52 to 1.53 Å, 1 Zn at 1.96 to 2.03 Å (P–O–Zn 127 to 128°) and 1 Ba at 2.77 to 2.95 Å. The shortest Zn–Zn distance is 3.27 Å, Ba–P 3.42 Å and Ba–Zn 3.79 Å.", "Formation energy: −2.664 eV per atom, from bcc Ba (space group Im-3m), hcp Zn (space group P6_3/mmc), black P (space group Cmce; measured enthalpies usually start from red P or else from white P, which lies higher) and O₂ molecules.", "Magnetism: no moments survive from a start with parallel spins.", "Band gap (r²SCAN+D4): 5.32 eV, direct, at Γ."]}, "run_times": {"this_calculation": ["The learned potential PET-MAD, first guess at the structure, which DFT may not use (22 atoms): 26 s on 4 vCPUs (Intel Xeon).", "r²SCAN+D4 single point, 2 runs (22 atoms): 11 s (36 k-points, spin-polarised) and 18 s (140 k-points) on 16 vCPUs.", "r²SCAN+D4 relaxation (22 atoms, 36 k-points, 8 steps): 20 s on 16 vCPUs (Intel Xeon).", "r²SCAN+D4 single point with band energies (22 atoms, 36 k-points, bands at 100 k-points): 22 s on 16 vCPUs (Intel Xeon).", "r²SCAN+D4 single point with band energies (22 atoms, 36 k-points, bands at 7 k-points): 9 s on 4 vCPUs (AMD EPYC).", "Together these used 21 vCPU-minutes."]}}